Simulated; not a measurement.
{"formula": "Sc2CrCo5B2", "space_group": "P4/mbm", "property": "magnetic ground state among collinear orders", "method": {"name": "r²SCAN", "program": "dft", "known_error": "On metals of V to Ni other than oxides and halides in our tests, it told rightly whether a magnet has a net moment or is an antiferromagnet in 82 of 96, made strong magnets' net moments 14% too large on average, and gave moments to 13 of 22 that have no magnetic order. Its competing phases and elements may have used any of our builds. Put on one zero, their energies agreed within 0.13 meV per atom in nine of ten, but about one magnetic run in fifty ended in another state."}, "notes": ["The moments are spins alone, and a site's is that within a sphere whose radius is about 0.4 of its atom's shortest bond.", "A label such as Co1 counts that element's sites, in the structure's order.", "The polarisation is averaged over about 0.1 eV.", "Moments that are too large can reverse the polarisation's sign, as they do in iron.", "r²SCAN puts the magnetic metals Cr, Fe and Co too low in energy beside many of their compounds, so one that has been made can seem unstable, most of all where that element is among its competing phases.", "In our tests r²SCAN made most magnetic metals' net moments too large, a few by over half. A weak moment can be several times too large, and even a large one may not be real."], "caution": "Some of these results are doubtful; see the notes after them.", "values": {"magnetic_order": "ferrimagnetic", "kind_of_order_is_decided_in_this_method": true, "net_moment_μB_per_formula_unit": 0.57, "magnetisation_T": 0.06, "site_moments_μB": {"Cr": [2.2, -2.12], "Co1": 0.64, "Co2": [0.78, -0.78]}, "spin_polarisation_at_fermi_level_percent": 57, "list_of_orders": [{"order": "the ground state's order (spins opposed in none of the Co2–Cr pairs at 2.50 Å, all of the Co2–Co2 pairs at 2.60 Å and all of the Cr–Cr pairs at 6.18 Å)", "energy_meV_per_magnetic_atom": -9.1}, {"order": "parallel spins on Cr with Co1 opposed", "energy_meV_per_magnetic_atom": 0}, {"order": "parallel spins on Cr and Co2 with Co1 and the smaller Co2 opposed", "energy_meV_per_magnetic_atom": 26}]}, "structure": {"cell": {"a": 8.716, "c": 2.937}, "sites": [["Sc", "4g", 0.1771, 0.6771, 0], ["Cr", "2a", 0, 0, 0], ["Co", "2c", 0, 0.5, 0.5], ["Co", "8j", 0.0675, 0.2226, 0.5], ["B", "4g", 0.3802, 0.8802, 0]], "relaxed_in": "r²SCAN", "starting_structure": "a guess, made by putting other elements into a known structure and scaling its cell"}, "ground_state": {"method": "r²SCAN", "program": "dft", "energy_above_hull_meV_per_atom": 31}, "notes_on_the_results": {"notes": ["By their coarse meshes of k-points, the list's energies can be several meV off.", "Spins are opposed in half of the Co1–Co2 pairs at 2.49 Å and in none of the Co2–Cr pairs at 2.50 Å.", "This is the lowest state found from 25 collinear starts. The list's distances and energies, per Cr or Co atom, are from rougher runs with fewer k-points, on the structure relaxed from parallel spins. With the two compared states relaxed and with the full k-points, this state lies 11.3 meV per Cr or Co atom below the state whose large Cr spins are parallel. The list leaves out further states, from +31 up."]}}